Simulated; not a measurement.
{"formula": "Ag2BiAlS4", "space_group": "Pmn2_1", "property": "electric field gradients and quadrupole couplings", "method": {"name": "r²SCAN", "program": "dft", "known_error": "In our tests on 74 crystals, 83 quadrupole couplings of various elements lay typically 10% from the measured ones, and within 25% four times in five, though small ones can be far off."}, "notes": ["The gradients are for atoms at rest. Vzz is the tensor's principal value of largest size. A coupling is the size of eQVzz/h, for the isotope's tabulated quadrupole moment Q (Stone, IAEA, INDC(NDS)-0833, 2021, and for Bi arXiv:2503.19488). A site's number counts its element's sites in the structure's order. The gradients are calculated with harder PAW data than usual, which can change the gradients at elements other than Bi by about a tenth.", "Spin–orbit coupling is left out, which can move the gradients at and beside Bi. In our tests it moved some heavy elements' by next to nothing, and Bi's in Bi₂Se₃ by over half.", "The remaining notes are on the crystal's structure and ground state.", "r²SCAN puts Cu's and Ag's filled d levels too high, so such a compound's gap is typically 0.6 to 1.1 eV too narrow, and can close.", "With spin–orbit coupling a gap in r²SCAN is usually too narrow, so it needn't be nearer the real one than the gap without."], "caution": "Some of these results are doubtful; see the notes after them.", "structure": {"cell": {"a": 8.925, "b": 6.715, "c": 6.375}, "sites": [["Ag", "4b", 0.2522, 0.1902, 0], ["Bi", "2a", 0, 0.2893, 0.4774], ["Al", "2a", 0, 0.6643, 0.9981], ["S", "2a", 0, 0.3439, 0.8862], ["S", "2a", 0, 0.6601, 0.3584], ["S", "4b", 0.2065, 0.8218, 0.8936]], "relaxed_in": "r²SCAN", "starting_structure": "a calculated one from the Alexandria database"}, "values": {"sites": {"Ag": {"Vzz_1e21_V_per_m2": 3.74, "asymmetry": 0.85}, "Bi": {"Vzz_1e21_V_per_m2": -11.5, "asymmetry": 0.37, "Vzz_axis": "at 29° to its shortest bond (to S)", "isotope": "209Bi", "quadrupole_coupling_size_MHz": 118, "highest_NQR_line_MHz": 19.4}, "Al": {"Vzz_1e21_V_per_m2": 0.99, "asymmetry": 0.89, "isotope": "27Al", "quadrupole_coupling_size_MHz": 3.5, "highest_NQR_line_MHz": 0.941}, "S1": {"Vzz_1e21_V_per_m2": 8.12, "asymmetry": 0.13, "isotope": "33S", "quadrupole_coupling_size_MHz": 13.6, "highest_NQR_line_MHz": 6.83}, "S2": {"Vzz_1e21_V_per_m2": 7.99, "asymmetry": 0.46, "isotope": "33S", "quadrupole_coupling_size_MHz": 13.4, "highest_NQR_line_MHz": 6.94}, "S3": {"Vzz_1e21_V_per_m2": 3.71, "asymmetry": 0.15, "isotope": "33S", "quadrupole_coupling_size_MHz": 6.22, "highest_NQR_line_MHz": 3.12}}}, "ground_state": {"method": "r²SCAN", "program": "dft", "energy_above_hull_meV_per_atom": 56, "magnetic_order": "none"}, "notes_on_the_results": {"notes": ["By Löwdin's projections, Bi's p orbital along the axis of Vzz holds 0.74 electrons, and the two across it 0.71 each on average. These counts move charge from anions to cations, so they compare only between sites with like neighbours, and to about 0.03 electron. In our tests an imbalance of under 0.2 electron followed the gradient poorly.", "Where the asymmetry is near 1, Vzz's sign and axis say little."]}, "run_times": {"this_property": ["r²SCAN single point with electric field gradients (16 atoms, 96 k-points, 800 eV cutoff): 87 s on 4 vCPUs (AMD EPYC).", "r²SCAN single point (16 atoms, 96 k-points): 47 s on 4 vCPUs (AMD EPYC).", "Together these used 8.9 vCPU-minutes."]}}